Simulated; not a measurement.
{"formula": "SrS", "space_group": "Fm-3m", "property": "point defect", "of": {"defect": "Cl on S's site"}, "method": {"name": "HSE06 supercell at one k-point, with the atoms held where r²SCAN+rVV10 left them after a search in PBEsol, and corrected for its size", "program": "VASP 6.6.1, with our DFT code for the band gap and the permittivities, and pydefect 0.10.1 for the correction", "known_error": "Twenty donors' levels were 0.13 eV from measured ones on average, but the eight deeper than 0.1 eV were 0.3 off and the worst 1.2."}, "notes": ["Charges from +1 to −1 were calculated, in a supercell of 54 atoms whose images lie 12.8 Å apart. There, at one mean-value k-point, away from Γ, VASP relaxed nine defect structures with PBEsol, and then, with r²SCAN+rVV10, the best at each charge that the defect held. A relaxation stops, often at its first step in the second functional, once it is predicted to gain under 4 meV more in the first or 8 meV in the second, and that gain is counted. One that runs out of steps may have up to 50 meV left. The size correction (after Kumagai and Oba) uses a static permittivity of 10.2.", "Only the nearest neighbours are listed, so longer bonds may be left out.", "The remaining notes are on the crystal's structure and ground state.", "The gap in r²SCAN+rVV10 is typically 20 to 30% too narrow, by our tests."], "caution": "Some of these results are doubtful; see the notes after them.", "structure": {"cell": {"a": 6.016}, "sites": [["Sr", "4a", 0, 0, 0], ["S", "4b", 0.5, 0.5, 0.5]], "relaxed_in": "r²SCAN+rVV10", "starting_structure": "a measured one from the Crystallography Open Database"}, "values": {"host_band_gap_eV": 3.45, "stable_charges": [1, 0], "transition_levels": [{"charges": "+1/0", "above_valence_band_eV": 3.39, "below_conduction_band_eV": 0.05, "kind": "shallow donor"}]}, "ground_state": {"method": "r²SCAN+rVV10", "program": "our DFT code", "energy_above_hull_meV_per_atom": 0, "magnetic_order": "none"}, "notes_on_the_results": {"notes": ["VASP then ran HSE06 on two of the defect's structures and on the perfect cell, with the atoms held. Those are the states that were stable in r²SCAN or might become so, and the hybrid hasn't tested any other charge. The valence-band top is the perfect cell's highest level, moved by r²SCAN's step from its k-point to the true top, and the gap of 3.4 eV is HSE06's by our DFT code.", "As the Fermi level rises through the gap, the defect's charge goes from +1 to 0. (+1/0) is shallow: no deeper state of its electron was found, and a hydrogen-like model with a calculated band mass of 0.41 free-electron masses binds it by roughly 0.053 eV. No negative state was found to be stable in the gap.", "Counting from the valence-band top, the study from r²SCAN+rVV10's energies, in the same gap, has (+1/0) shallow, about 0.053 eV from the conduction-band bottom by a hydrogen-like model.", "At a charge of +1, it has 6 Sr at 3.12 Å, where S had 6 Sr at 3.01 Å.", "In HSE06 some of the charge is in a band at a charge of 0, so that state is left out.", "At a charge of −1 the extra electrons spread widely from each of the search's usual starting structures that settled in PBEsol, whose conduction band lies too low. So three distorted starting structures were relaxed again at a k-point where that band lies 0.28 eV higher. None gave a settled structure with those electrons localised in the gap. A DX centre isn't ruled out.", "These further numbers aren't settled. A state at a charge of 0 isn't counted, since some of the charge is in a band. If it is counted, then by HSE06's own states, at +1 and 0, (+1/0) lies 0.12 eV inside the conduction band. The energy of so spread an electron depends on the cell. At its one k-point, the perfect crystal's lowest empty level lies 0.40 eV above the conduction-band bottom, and the electron gains up to 0.09 eV by exchange with itself.", "A shallow level's depth isn't the hybrid's own, since the model takes its mass and permittivity from the study in r²SCAN. HSE06 often makes so wide a gap too narrow, by a few tenths of an eV or, in the widest, by over 2 eV, so levels may lie further from one edge or both than is given, and one just inside the true gap may be missed."]}, "run_times": {"this_property": ["Our DFT code, r²SCAN single point, 2 runs (2 atoms): 4 s (9×9×9 k-mesh) and 6 s (6×6×6 k-mesh) on 4 vCPUs (AMD EPYC).", "Our DFT code, r²SCAN single point with band energies, 3 runs (2 atoms): from 4 s (6×6×6 k-mesh, bands at 46 k-points) to 4 s (7×7×7 k-mesh, bands at 4 k-points) on 4 vCPUs (AMD EPYC), summing to 12 s.", "Our DFT code, HSE06 single point (2 atoms, 6×6×6 k-mesh): 4 s on 16 vCPUs (AMD EPYC).", "Our DFT code, r²SCAN DFPT Γ-point phonons, permittivity and Born charges with their ground state (2 atoms, 6×6×6 k-mesh, further k-points of its own for the field's response): 7 s on 4 vCPUs (AMD EPYC).", "pydefect, finite-size charge corrections, 9 runs: 2 to 3 s each on 4 vCPUs, summing to 21 s.", "Its runs, timed or not, include those on the perfect crystal, and the semilocal search for the defect's structures."]}}